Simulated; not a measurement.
{"formula": "Y2Rh4Ga5", "space_group": "Fmmm", "property": "relaxed structure and formation energy", "method": {"name": "r²SCAN", "program": "dft", "known_error": "On alloys and other crystals with few anions or none in our tests, it missed measured formation enthalpies by 0.05 eV per atom and volumes by 1.5% on average. Its competing phases and elements may have used any of our builds. Put on one zero, their energies agreed within 0.13 meV per atom in nine of ten, but about one magnetic run in fifty ended in another state."}, "notes": ["A learned potential took the relaxation's first steps, and DFT finished it. No distortion of lower symmetry was looked for, except any that an order of spins or orbitals brings, so the crystal may be unstable against one.", "The hull is built from a list of measured and predicted phases of these elements, in the same method. Most of those were relaxed by a learned potential and then loosely by DFT, which in a few left the potential's cell as it was.", "In our tests the cohesive energies of 22 transition metals missed by 0.4 eV per atom on average, and a compound carries its elements' errors in proportion.", "The states at the Fermi level are averaged over about 0.1 eV.", "A label such as Ga1 counts that element's sites, in the structure's order.", "The formation energy is relative to hcp Y (ferromagnetic in r²SCAN, unlike the real metal; the moments lower that metal by about 40 meV per Y atom), fcc Rh and α-Ga.", "Our list of phases has no other structure of this formula, so none was compared."], "structure": {"cell": {"a": 5.302, "b": 9.488, "c": 15.566}, "sites": [["Y", "8i", 0, 0, 0.3481], ["Rh", "16m", 0, 0.1586, 0.1264], ["Ga", "4a", 0, 0, 0], ["Ga", "8e", 0.25, 0.25, 0], ["Ga", "8f", 0.25, 0.25, 0.25]], "relaxed_in": "r²SCAN", "before_relaxation": {"source": "a calculated one from the Alexandria database", "space_group": "Fmmm", "cell": {"a": 5.35, "b": 9.545, "c": 15.716}, "sites": [["Y", "8i", 0, 0, 0.3482], ["Rh", "16m", 0, 0.1577, 0.127], ["Ga", "4a", 0, 0, 0], ["Ga", "8e", 0.25, 0.25, 0], ["Ga", "8f", 0.25, 0.25, 0.25]]}}, "values": {"formation_energy_eV_per_atom": -0.774, "energy_above_hull_meV_per_atom": 93, "cohesive_energy_eV_per_atom": 4.79, "band_gap_eV": 0.0, "states_at_fermi_level_per_eV_per_atom": 0.54, "unenhanced_sommerfeld_coefficient_mJ_per_K2_per_mol_of_atoms": 1.28, "density_g_per_cm3": 7.96, "volume_Å3_per_atom": 17.8, "magnetic_order": "none", "dimensions_of_bonding": 3, "is_polar": false, "nearest_neighbours_Å": {"Rh–Ga": 2.48, "Y–Rh": 3.07}, "neighbours": {"Y": "8 Rh (4 at 3.07, 2 at 3.26 and 2 at 3.76 Å) and 10 Ga (4 at 3.12, 2 at 3.55 and 4 at 3.60 Å)", "Rh": "5 Ga (1 at 2.48, 2 at 2.49 and 2 at 2.53 Å), 3 Rh (1 at 3.01 and 2 at 3.17 Å) and 4 Y (2 at 3.07, 1 at 3.26 and 1 at 3.76 Å)", "Ga1": "4 Rh at 2.48 Å, 4 Ga at 2.72 Å and 4 Y at 3.55 Å", "Ga2": "4 Rh at 2.53 Å, 4 Ga (2 at 2.65 and 2 at 2.72 Å) and 4 Y at 3.60 Å", "Ga3": "4 Rh at 2.49 Å, 2 Ga at 2.65 Å and 4 Y at 3.12 Å"}, "lowest_mixture_of_other_formulas": [{"formula": "Y2Rh3Ga5", "space_group": "Ibam", "share_of_atoms": 0.606, "formation_energy_eV_per_atom": -0.876, "structure_is_from": "OQMD"}, {"formula": "Y2Rh4Ga3", "space_group": "Cmce", "share_of_atoms": 0.273, "formation_energy_eV_per_atom": -0.909, "structure_is_from": "OQMD"}, {"formula": "RhGa", "space_group": "Pm-3m", "share_of_atoms": 0.121, "formation_energy_eV_per_atom": -0.727, "structure_is_from": "the Materials Project"}], "energy_above_that_mixture_meV_per_atom": 93}, "notes_on_the_results": {"notes": ["No lower state came from starting with parallel or opposed spins."]}, "run_times": {"relaxation_and_ground_state": ["The learned potential PET-MAD, first guess at the structure, which DFT may not use (11 atoms): 21 s on 4 vCPUs (AMD EPYC).", "r²SCAN single point, 8 runs (11 atoms): from 12 s (48 k-points, spin-polarised) to 30 s (192 k-points, spin-polarised, light settings) on 4 vCPUs, summing to 2.6 min.", "r²SCAN single point, 3 runs (spin-polarised, light settings): from 6 s (11 atoms, 192 k-points) to 26 s (22 atoms, 96 k-points) on 16 vCPUs, summing to 43 s.", "r²SCAN relaxation, 2 runs (11 atoms): 9 s (192 k-points, 6 steps) and 18 s (480 k-points, 4 steps) on 16 vCPUs (Intel Xeon).", "r²SCAN single point with band energies (11 atoms, 240 k-points, bands at 229 k-points): 10 s on 16 vCPUs (AMD EPYC).", "Together these used 33 vCPU-minutes."]}}